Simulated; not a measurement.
{"formula": "LaRu2Sb2", "space_group": "P4/nmm", "property": "Mössbauer parameters", "of": {"nucleus": "99Ru"}, "method": {"name": "r²SCAN", "program": "dft", "known_error": "In our tests its isomer shifts missed 11 measured ones by 0.06 mm/s on average, of a range of 1.9."}, "notes": ["The parameters are for atoms at rest. Velocities are for the γ ray of 89.4 keV. The coupling is eQVzz, for the excited level's tabulated quadrupole moment Q of +231 mb (Stone, IAEA, INDC(NDS)-0833, 2021). A site's number counts its element's sites in the structure's order.", "The isomer shift is against Ru metal, from the density at the nucleus by a straight line that is fitted to the measured shifts of 11 sites. Four of those are complex ions, which we calculated in salts of our own choice. We haven't compared this nucleus's calculated couplings with measured ones.", "Spin–orbit coupling is left out, which can move the gradients at and beside Sb. In our tests it moved some heavy elements' by next to nothing, and Bi's in Bi₂Se₃ by over half."], "structure": {"origin_choice": 2, "cell": {"a": 4.569, "c": 10.368}, "sites": [["La", "2c", 0.25, 0.25, 0.2491], ["Ru", "2a", 0.75, 0.25, 0], ["Ru", "2c", 0.25, 0.25, 0.624], ["Sb", "2b", 0.75, 0.25, 0.5], ["Sb", "2c", 0.25, 0.25, 0.8732]], "relaxed_in": "r²SCAN", "starting_structure": "a calculated one from the Open Quantum Materials Database"}, "values": {"sites": {"Ru1": {"isomer_shift_mm_per_s": -0.62, "quadrupole_coupling_mm_per_s": 0.02, "Vzz_1e21_V_per_m2": 0.29, "asymmetry": 0, "Vzz_axis": "along c"}, "Ru2": {"isomer_shift_mm_per_s": -0.41, "quadrupole_coupling_mm_per_s": -0.22, "Vzz_1e21_V_per_m2": -2.88, "asymmetry": 0, "Vzz_axis": "along c (towards a neighbouring Sb)"}}, "mean_isomer_shift_mm_per_s": -0.51}, "ground_state": {"method": "r²SCAN", "program": "dft", "energy_above_hull_meV_per_atom": 93, "magnetic_order": "none"}, "notes_on_the_results": {"notes": ["By Löwdin's projections, Ru1's d orbitals hold 7.62 electrons, and dxy + dx²−y² − (dxz + dyz)/2 − dz² is −0.28, with z along the axis of Vzz; Ru2's d orbitals hold 7.68 electrons, and dxy + dx²−y² − (dxz + dyz)/2 − dz² is −0.11, with z along the axis of Vzz. These counts move charge from anions to cations, so they compare only between sites with like neighbours, and to about 0.03 electron. A positive imbalance makes Vzz more positive, but uneven p orbitals, which aren't counted, often outweigh it."]}, "run_times": {"this_property": ["r²SCAN single point with electric field gradients (10 atoms, 1,800 k-points): 20 s on 16 vCPUs (AMD EPYC).", "r²SCAN single point with electric field gradients (10 atoms, 864 k-points): 35 s on 4 vCPUs (AMD EPYC).", "r²SCAN single point (10 atoms, 432 k-points): 33 s on 4 vCPUs (AMD EPYC).", "Together these used 9.9 vCPU-minutes."]}}